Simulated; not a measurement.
{"formula": "NiSO4", "space_group": "Pmn2_1", "property": "magnetic ordering temperature, exchange couplings and magnons", "method": {"name": "r²SCAN+U (U = 2.4 eV on Ni) fit to collinear orders' energies, with a classical Monte Carlo", "program": "The DFT code and UppASD 6.0.2", "known_error": "On oxides and fluorides with a U it was mostly too low, and came within a quarter of the measured ordering temperature for 7 of 9 in our first test but only 1 of 11 in a second, where it gave 0.1 to 2 times the measured one, and it was far too high for a ferromagnetic iodide."}, "notes": ["These values belong to the calculated collinear order, which may well not be the real one, and another order would have others.", "The couplings are from the energies of collinear orders, with the relaxed crystal held. 18 runs were made, in cells of up to 24 atoms. The k-meshes have 36 to 72 points.", "The model leaves out anisotropy, which can hold a collinear order against a small gain.", "The Curie–Weiss temperature is much rougher than an ordering temperature, and can have the wrong sign where couplings compete.", "A coupling's neighbours are the number of such pairs that an atom of its first site has, on average.", "With the same couplings, quantum spins S would have mean-field and Curie–Weiss temperatures (S + 1)/S times as large as these classical ones.", "With a U the couplings and magnons may still be too strong. Classical spins order too low, which can hide that in the temperature.", "The remaining notes are on the crystal's structure and ground state.", "In our tests on oxides of divalent Mn or Ni, the gap in r²SCAN with a U was mostly too narrow, by up to 1.8 eV.", "r²SCAN+U can choose the wrong magnetic order, or give one to a crystal that really has none."], "caution": "Some of these results are doubtful; see the notes after them.", "values": {"neel_temperature_K": null, "mean_field_temperature_K": null, "curie_weiss_temperature_K": -49, "model_keeps_the_order": false, "magnon_bandwidth_meV": null, "mean_spins_with_what_they_induce_μB": {"Ni": 2.0}, "chief_couplings": [{"pair": "Ni–Ni", "distance_Å": 3.73, "neighbours": 4, "spins": "opposed", "J_meV": -1.67}, {"pair": "Ni–Ni", "distance_Å": 4.63, "neighbours": 2, "spins": "parallel", "J_meV": 0.15}, {"pair": "Ni–Ni", "distance_Å": 4.71, "neighbours": 2, "spins": "opposed", "J_meV": 0.07}, {"pair": "Ni–Ni", "distance_Å": 5.58, "neighbours": 4, "spins": "parallel", "J_meV": 0.02}, {"pair": "Ni–Ni", "distance_Å": 5.76, "neighbours": 2, "spins": "parallel", "J_meV": -1.39}, {"pair": "Ni–Ni", "distance_Å": 6.6, "neighbours": 2, "spins": "opposed", "J_meV": -1.85}]}, "measured": ["Measured on NiSO4 (orthorhombic, Cmcm): Curie-Weiss temperature -82 K.", "Measured on NiSO4 (Cmcm): Curie-Weiss temperature -79 K (magnetic susceptibility)."], "structure": {"cell": {"a": 5.761, "b": 4.707, "c": 4.63}, "sites": [["Ni", "2a", 0, 0.0564, 0], ["S", "2a", 0, 0.6605, 0.4206], ["O", "2a", 0, 0.3658, 0.3295], ["O", "2a", 0, 0.6925, 0.734], ["O", "4b", 0.204, 0.8164, 0.2895]], "relaxed_in": "r²SCAN+U (U = 2.4 eV on Ni)", "starting_structure": "a calculated one from the Open Quantum Materials Database"}, "ground_state": {"method": "r²SCAN+U", "program": "dft", "energy_above_hull_meV_per_atom": 49, "magnetic_order": "antiferromagnetic"}, "notes_on_the_results": {"notes": ["They are fitted to E = −Σ J e·e over pairs of unit vectors, so a positive J favours parallel spins. There are 7 couplings, out to 7.4 Å, which take in those of longer bonds. Of the couplings, 1 is too small to tell from none, and taken as none. The fit has no separate term for 2 bonds within that reach, the shortest at 6.41 Å, so their couplings are either missing or taken in by others. The fit misses the energies by 0.01 meV per spin, where those energies span 10 meV per spin.", "All of one atom's couplings add up to: Ni +7.79 meV. In such a sum each counts as positive where it favours this order. In the model, parallel spins lie 10 meV per spin above this order, with the structure held.", "Cooled in UppASD, the model ends in a spiral or canted state, 0.44 meV per spin below this order. That gain is 10.1% of the cooled state's energy. In that state the Ni–Ni pairs at 3.73 Å that are opposed in this order have a mean cosine of −0.59, and the Ni–Ni pairs at 5.76 Å that are parallel in this order have a mean cosine of −0.31.", "In a classical Monte Carlo (UppASD) the cooled state orders at 21 K, against 33 K in mean field. Since that state isn't the collinear order that was calculated, neither of its temperatures is given as a value.", "The remaining notes are on the crystal's structure and ground state.", "The crystal lies 49 meV per atom above another structure of this formula, a measured one (COD 2310561) in space group Cmcm."]}, "run_times": {"this_property": ["r²SCAN+U single point, 15 runs (spin-polarised): from 13 s (12 atoms, 72 k-points) to 34 s (24 atoms, 40 k-points) on 4 vCPUs (AMD EPYC), summing to 5.2 min.", "r²SCAN+U single point, 3 runs (24 atoms, 45 k-points, spin-polarised): 8 to 11 s each on 16 vCPUs (AMD EPYC), summing to 28 s.", "UppASD, classical Heisenberg Monte Carlo temperature scan with the model's ground state (4 spins and 32 couplings per cell, supercells of some thousands of spins): 29 s on 16 vCPUs (Intel Xeon).", "Together these used 36 vCPU-minutes."]}}